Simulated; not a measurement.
{"formula": "InO2H", "space_group": "Pnnm", "property": "effective masses", "method": {"name": "r²SCAN without spin–orbit coupling or phonons, as the bare bands' conductivity masses, averaged over each edge's carriers at 300 K", "program": "The DFT code and BoltzTraP2 26.3.1", "known_error": "In our tests against HSE06 with spin–orbit coupling, r²SCAN's mean masses were 8% off for the electrons of 12 semiconductors and 13% off for the holes of nine, which were mostly too light."}, "notes": ["A carrier's mass is the harmonic mean over directions.", "The distance to the next band is the least at one k-point, among the states within 0.1 eV of the edge.", "The remaining notes are on the crystal's structure and ground state.", "A measured crystal that otherwise matches it is reported with a distortion to a lower symmetry, which the calculated one lacks.", "A real form can lie above another if it is made at high pressure or temperature. DFT can also misrank two forms, as r²SCAN puts rutile above anatase, and hcp Co above bcc.", "The gap in r²SCAN is typically 20 to 30% too narrow, by our tests."], "values": {"electron_mass_mₑ": 0.27, "electron_masses_by_direction_mₑ": {"along b": 0.26, "along a": 0.26, "along c": 0.27}, "electron_density_of_states_mass_mₑ": 0.26, "effective_density_of_conduction_states_at_300_K_per_cm3": 3.4e+18, "conduction_bottom_at": "Γ", "distance_to_the_next_conduction_band_eV": 4.75, "hole_mass_mₑ": 2.8, "hole_masses_by_direction_mₑ": {"along a": 1.8, "along c": 3.0, "along b": 5.9}, "hole_density_of_states_mass_mₑ": 7.8, "effective_density_of_valence_states_at_300_K_per_cm3": 5.5e+20, "valence_top_at": "Γ", "distance_to_the_next_valence_band_eV": 0.0}, "structure": {"cell": {"a": 4.519, "b": 5.272, "c": 3.286}, "sites": [["In", "2a", 0, 0, 0], ["O", "4g", 0.2203, 0.3692, 0], ["H", "2c", 0, 0.5, 0]], "relaxed_in": "r²SCAN", "starting_structure": "a calculated one from the Materials Project"}, "ground_state": {"method": "r²SCAN", "program": "dft", "energy_above_hull_meV_per_atom": 17, "magnetic_order": "none"}, "notes_on_the_results": {"notes": ["The remaining notes are on the crystal's structure and ground state.", "The crystal lies 17 meV per atom above another structure of this formula, a measured one (COD 1527723) in space group Pmn2_1."]}, "run_times": {"this_property": ["r²SCAN single point with band energies, 5 runs (8 atoms, 120 k-points): from 7 s (bands at 125 k-points) to 10 s (bands at 320 k-points) on 4 vCPUs (AMD EPYC), summing to 45 s.", "BoltzTraP2, band interpolation and Boltzmann transport (8 atoms, 6 bands, 650 irreducible k-points): 9 s on 4 vCPUs (AMD EPYC).", "Together these used 3.6 vCPU-minutes."]}}